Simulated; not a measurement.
{"formula": "YAg(CO3)2", "space_group": "C2/c", "property": "elastic stiffness", "method": {"name": "r²SCAN, from the stresses under strains of about 1% with the atoms relaxed, at 0 K", "program": "dft", "known_error": "In our tests of r²SCAN on semiconductors and insulators without moments, the bulk modulus was typically 6% from the measured one (167 crystals), and the shear modulus 4%, mostly too high (57)."}, "notes": ["The constants are the independent ones, in Voigt's notation, with x along a and y in the plane of a and b.", "The remaining notes are on the crystal's structure and ground state.", "r²SCAN puts Cu's and Ag's filled d levels too high, so such a compound's gap is typically 0.8 to 1.5 eV too narrow, and can close."], "caution": "Some of these results are doubtful; see the notes after them.", "values": {"bulk_modulus_GPa": null, "shear_modulus_GPa": null, "young_modulus_GPa": null, "poisson_ratio": null, "elastically_stable": null, "elastic_constants_GPa": {"C11": 152, "C12": 85.0, "C13": 44.7, "C22": 70.2, "C23": 33.4, "C33": 175, "C44": 0.5, "C55": 41.7, "C66": 64.7, "C15": 10.9, "C25": 3.9, "C35": 41.6, "C46": 6.0}, "density_g_per_cm3": 4.28}, "structure": {"cell": {"a": 9.583, "b": 8.234, "c": 7.195, "beta": 119.97}, "sites": [["Ag", "4e", 0, 0.0704, 0.25], ["Y", "4e", 0, 0.5873, 0.25], ["C", "8f", 0.239, 0.3642, 0.2792], ["O", "8f", 0.0932, 0.3753, 0.1169], ["O", "8f", 0.1537, 0.2151, 0.7327], ["O", "8f", 0.2364, 0.0565, 0.5526]], "relaxed_in": "r²SCAN", "starting_structure": "a calculated one from the Alexandria database"}, "ground_state": {"method": "r²SCAN", "program": "dft", "energy_above_hull_meV_per_atom": 9, "magnetic_order": "none"}, "notes_on_the_results": {"notes": ["No moduli are given, since a strain in the proportions ε₄ = 1, ε₆ = −0.1 costs too little to tell whether the crystal is mechanically stable."]}, "run_times": {"this_property": ["r²SCAN relaxation in a fixed cell for the elastic constants, 9 runs (20 atoms, 72 k-points): from 10 s (3 steps) to 27 s (6 steps) on 16 vCPUs (AMD EPYC), summing to 2.8 min."]}}